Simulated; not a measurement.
{"formula": "SrMn3(PO4)3", "space_group": "Imma", "property": "infrared spectrum", "method": {"name": "r²SCAN+U (U = 1.7 eV on Mn), from the harmonic vibrations at Γ and the Born charges, with those charges from Berry phases, and with the electronic permittivity in PBEsol+U (U = 3.9 eV on Mn)", "program": "dft", "known_error": "In our tests of r²SCAN on 200 measured infrared and Raman lines of 41 crystals, half of the frequencies were within 1.6% and nine in ten within 7%, soft ones worst, but no intensity was compared with a measurement; none of those tests was on a magnet."}, "notes": ["By symmetry, the optical modes are 14Ag + 12B1g + 13B2g + 15B3g, seen in Raman spectra alone; 17B1u + 14B2u + 15B3u, seen in infrared spectra alone; and 11Au, seen in neither.", "Only a few kinds of bond are examined in naming a mode's motion, so it may also stretch others.", "The lines are at their harmonic, transverse frequencies. Stability away from Γ wasn't calculated. Intensities are areas, averaged over directions and for a mole of the formula as it's written. A relative one has the largest as 100, and is null where symmetry forbids the line. Brackets give the direction of the field that is absorbed. Only the main shares of the kinetic energy are given.", "The remaining notes are on the crystal's structure and ground state.", "In our tests on oxides of divalent Mn or Ni, the gap in r²SCAN with a U was mostly too narrow, by up to 1.8 eV.", "r²SCAN+U can choose the wrong magnetic order, or give one to a crystal that really has none."], "caution": "Some of these results are doubtful; see the notes after them.", "values": {"infrared_active_lines": 46, "strongest_line_cm-1": 841, "its_intensity_km_per_mol": 3762, "total_intensity_km_per_mol": 15401, "highest_polar_longitudinal_frequency_cm-1": 1164, "lines": [{"frequency_cm-1": 83, "symmetry": "B1g", "relative_intensity": null, "raman_active": true, "kinetic_energy": "Mn 41%, O 40%, P 19%", "motion": "shifts PO₄ groups"}, {"frequency_cm-1": 85, "symmetry": "B3g", "relative_intensity": null, "raman_active": true, "kinetic_energy": "Sr 73%, Mn 18%"}, {"frequency_cm-1": 94, "symmetry": "B3g", "relative_intensity": null, "raman_active": true, "kinetic_energy": "Mn 59%, O 28%"}, {"frequency_cm-1": 96, "symmetry": "B3u (∥ a)", "relative_intensity": 0, "raman_active": false, "kinetic_energy": "Mn 44%, Sr 34%, O 17%"}, {"frequency_cm-1": 97, "symmetry": "B2g", "relative_intensity": null, "raman_active": true, "kinetic_energy": "Sr 57%, O 20%"}, {"frequency_cm-1": 99, "symmetry": "Ag", "relative_intensity": null, "raman_active": true, "kinetic_energy": "Sr 68%, O 20%"}, {"frequency_cm-1": 115, "symmetry": "B2u (∥ b)", "relative_intensity": 2, "raman_active": false, "kinetic_energy": "Sr 82%"}, {"frequency_cm-1": 115, "symmetry": "B1u (∥ c)", "relative_intensity": 0, "raman_active": false, "kinetic_energy": "Mn 40%, Sr 37%, O 18%"}, {"frequency_cm-1": 119, "symmetry": "B3u (∥ a)", "relative_intensity": 0, "raman_active": false, "kinetic_energy": "Sr 34%, Mn 32%, O 26%"}, {"frequency_cm-1": 122, "symmetry": "B1g", "relative_intensity": null, "raman_active": true, "kinetic_energy": "Mn 68%, O 30%"}, {"frequency_cm-1": 128, "symmetry": "B1u (∥ c)", "relative_intensity": 0, "raman_active": false, "kinetic_energy": "Mn 35%, O 28%, Sr 25%"}, {"frequency_cm-1": 130, "symmetry": "B2g", "relative_intensity": null, "raman_active": true, "kinetic_energy": "Sr 40%, O 37%"}, {"frequency_cm-1": 134, "symmetry": "B3g", "relative_intensity": null, "raman_active": true, "kinetic_energy": "Mn 55%, Sr 22%, O 18%"}, {"frequency_cm-1": 136, "symmetry": "Au", "relative_intensity": null, "raman_active": false, "kinetic_energy": "O 46%, Mn 43%"}, {"frequency_cm-1": 137, "symmetry": "B3u (∥ a)", "relative_intensity": 3, "raman_active": false, "kinetic_energy": "Mn 38%, O 32%, P 16%"}, {"frequency_cm-1": 147, "symmetry": "B1g", "relative_intensity": null, "raman_active": true, "kinetic_energy": "O 59%, Mn 26%", "motion": "shifts PO₄ groups"}, {"frequency_cm-1": 155, "symmetry": "B1u (∥ c)", "relative_intensity": 1, "raman_active": false, "kinetic_energy": "Mn 52%, O 36%"}, {"frequency_cm-1": 164, "symmetry": "B2u (∥ b)", "relative_intensity": 1, "raman_active": false, "kinetic_energy": "O 63%, Mn 35%"}, {"frequency_cm-1": 170, "symmetry": "B3g", "relative_intensity": null, "raman_active": true, "kinetic_energy": "O 69%, P 17%"}, {"frequency_cm-1": 174, "symmetry": "Ag", "relative_intensity": null, "raman_active": true, "kinetic_energy": "O 49%, P 22%, Sr 18%", "motion": "shifts PO₄ groups"}, {"frequency_cm-1": 184, "symmetry": "B1g", "relative_intensity": null, "raman_active": true, "kinetic_energy": "O 88%", "motion": "turns PO₄ groups"}, {"frequency_cm-1": 186, "symmetry": "B2u (∥ b)", "relative_intensity": 0, "raman_active": false, "kinetic_energy": "Mn 79%, O 19%"}, {"frequency_cm-1": 189, "symmetry": "B1u (∥ c)", "relative_intensity": 4, "raman_active": false, "kinetic_energy": "Mn 51%, O 39%"}, {"frequency_cm-1": 189, "symmetry": "B3u (∥ a)", "relative_intensity": 7, "raman_active": false, "kinetic_energy": "O 70%, Mn 18%"}, {"frequency_cm-1": 190, "symmetry": "B2g", "relative_intensity": null, "raman_active": true, "kinetic_energy": "O 83%", "motion": "turns PO₄ groups"}, {"frequency_cm-1": 197, "symmetry": "B1u (∥ c)", "relative_intensity": 5, "raman_active": false, "kinetic_energy": "O 52%, Sr 21%, P 17%", "motion": "shifts PO₄ groups"}, {"frequency_cm-1": 198, "symmetry": "Ag", "relative_intensity": null, "raman_active": true, "kinetic_energy": "O 56%, P 24%", "motion": "shifts PO₄ groups"}, {"frequency_cm-1": 202, "symmetry": "Au", "relative_intensity": null, "raman_active": false, "kinetic_energy": "O 66%, Mn 17%, P 16%"}, {"frequency_cm-1": 203, "symmetry": "B3u (∥ a)", "relative_intensity": 0, "raman_active": false, "kinetic_energy": "O 93%", "motion": "turns PO₄ groups"}, {"frequency_cm-1": 206, "symmetry": "B2u (∥ b)", "relative_intensity": 5, "raman_active": false, "kinetic_energy": "O 70%, Mn 23%", "motion": "stretches Mn–O"}, {"frequency_cm-1": 206, "symmetry": "B3g", "relative_intensity": null, "raman_active": true, "kinetic_energy": "O 84%", "motion": "turns PO₄ groups"}, {"frequency_cm-1": 206, "symmetry": "B2g", "relative_intensity": null, "raman_active": true, "kinetic_energy": "O 95%", "motion": "turns PO₄ groups"}, {"frequency_cm-1": 221, "symmetry": "B3g", "relative_intensity": null, "raman_active": true, "kinetic_energy": "O 75%, P 16%"}, {"frequency_cm-1": 223, "symmetry": "B1u (∥ c)", "relative_intensity": 1, "raman_active": false, "kinetic_energy": "Mn 71%, O 24%"}, {"frequency_cm-1": 231, "symmetry": "B2u (∥ b)", "relative_intensity": 2, "raman_active": false, "kinetic_energy": "O 65%, P 24%", "motion": "shifts PO₄ groups"}, {"frequency_cm-1": 238, "symmetry": "Au", "relative_intensity": null, "raman_active": false, "kinetic_energy": "O 88%", "motion": "turns PO₄ groups"}, {"frequency_cm-1": 240, "symmetry": "B1g", "relative_intensity": null, "raman_active": true, "kinetic_energy": "O 69%, Mn 25%", "motion": "stretches Mn–O"}, {"frequency_cm-1": 251, "symmetry": "B1g", "relative_intensity": null, "raman_active": true, "kinetic_energy": "O 66%, Mn 25%", "motion": "stretches Mn–O"}, {"frequency_cm-1": 252, "symmetry": "B2g", "relative_intensity": null, "raman_active": true, "kinetic_energy": "O 58%, P 24%, Mn 17%", "motion": "shifts PO₄ groups"}, {"frequency_cm-1": 253, "symmetry": "B3u (∥ a)", "relative_intensity": 3, "raman_active": false, "kinetic_energy": "O 48%, Mn 42%", "motion": "stretches Mn–O"}, {"frequency_cm-1": 254, "symmetry": "B1u (∥ c)", "relative_intensity": 1, "raman_active": false, "kinetic_energy": "O 59%, Mn 33%"}, {"frequency_cm-1": 258, "symmetry": "Ag", "relative_intensity": null, "raman_active": true, "kinetic_energy": "O 81%, Mn 18%", "motion": "turns PO₄ groups"}, {"frequency_cm-1": 260, "symmetry": "B3u (∥ a)", "relative_intensity": 7, "raman_active": false, "kinetic_energy": "O 61%, Mn 23%, P 16%"}, {"frequency_cm-1": 265, "symmetry": "B3g", "relative_intensity": null, "raman_active": true, "kinetic_energy": "O 60%, Mn 23%, P 16%", "motion": "stretches Mn–O"}, {"frequency_cm-1": 270, "symmetry": "Au", "relative_intensity": null, "raman_active": false, "kinetic_energy": "O 71%, Mn 27%", "motion": "turns PO₄ groups"}, {"frequency_cm-1": 277, "symmetry": "Ag", "relative_intensity": null, "raman_active": true, "kinetic_energy": "Mn 59%, O 34%"}, {"frequency_cm-1": 278, "symmetry": "B1u (∥ c)", "relative_intensity": 10, "raman_active": false, "kinetic_energy": "O 66%, Mn 31%", "motion": "stretches Mn–O"}, {"frequency_cm-1": 281, "symmetry": "B3g", "relative_intensity": null, "raman_active": true, "kinetic_energy": "O 67%, Mn 17%, P 16%", "motion": "stretches Mn–O"}, {"frequency_cm-1": 283, "symmetry": "B3u (∥ a)", "relative_intensity": 0, "raman_active": false, "kinetic_energy": "O 70%, Mn 25%", "motion": "stretches Mn–O"}, {"frequency_cm-1": 295, "symmetry": "B2u (∥ b)", "relative_intensity": 13, "raman_active": false, "kinetic_energy": "O 44%, Mn 42%", "motion": "stretches Mn–O"}, {"frequency_cm-1": 310, "symmetry": "B2u (∥ b)", "relative_intensity": 0, "raman_active": false, "kinetic_energy": "O 57%, Mn 42%"}, {"frequency_cm-1": 310, "symmetry": "B2g", "relative_intensity": null, "raman_active": true, "kinetic_energy": "O 51%, Mn 44%", "motion": "stretches Mn–O"}, {"frequency_cm-1": 321, "symmetry": "B1g", "relative_intensity": null, "raman_active": true, "kinetic_energy": "O 86%", "motion": "turns PO₄ groups"}, {"frequency_cm-1": 326, "symmetry": "Au", "relative_intensity": null, "raman_active": false, "kinetic_energy": "Mn 84%, O 16%"}, {"frequency_cm-1": 338, "symmetry": "B3g", "relative_intensity": null, "raman_active": true, "kinetic_energy": "O 79%, P 19%", "motion": "stretches Mn–O"}, {"frequency_cm-1": 377, "symmetry": "B2g", "relative_intensity": null, "raman_active": true, "kinetic_energy": "O 96%", "motion": "bends PO₄ groups"}, {"frequency_cm-1": 411, "symmetry": "B2u (∥ b)", "relative_intensity": 1, "raman_active": false, "kinetic_energy": "O 84%, Mn 16%", "motion": "bends PO₄ groups"}, {"frequency_cm-1": 415, "symmetry": "B3u (∥ a)", "relative_intensity": 17, "raman_active": false, "kinetic_energy": "O 58%, Mn 33%", "motion": "stretches Mn–O"}, {"frequency_cm-1": 416, "symmetry": "Au", "relative_intensity": null, "raman_active": false, "kinetic_energy": "O 98%", "motion": "bends PO₄ groups"}, {"frequency_cm-1": 418, "symmetry": "B1u (∥ c)", "relative_intensity": 3, "raman_active": false, "kinetic_energy": "O 52%, Mn 30%, P 17%", "motion": "stretches Mn–O"}, {"frequency_cm-1": 430, "symmetry": "B1g", "relative_intensity": null, "raman_active": true, "kinetic_energy": "O 98%", "motion": "bends PO₄ groups"}, {"frequency_cm-1": 431, "symmetry": "Ag", "relative_intensity": null, "raman_active": true, "kinetic_energy": "O 98%", "motion": "bends PO₄ groups"}, {"frequency_cm-1": 446, "symmetry": "Ag", "relative_intensity": null, "raman_active": true, "kinetic_energy": "O 99%", "motion": "bends PO₄ groups"}, {"frequency_cm-1": 450, "symmetry": "Au", "relative_intensity": null, "raman_active": false, "kinetic_energy": "O 96%", "motion": "bends PO₄ groups"}, {"frequency_cm-1": 455, "symmetry": "B1u (∥ c)", "relative_intensity": 0, "raman_active": false, "kinetic_energy": "O 98%", "motion": "bends PO₄ groups"}, {"frequency_cm-1": 467, "symmetry": "B2u (∥ b)", "relative_intensity": 0, "raman_active": false, "kinetic_energy": "O 89%", "motion": "bends PO₄ groups"}, {"frequency_cm-1": 470, "symmetry": "B2g", "relative_intensity": null, "raman_active": true, "kinetic_energy": "O 96%", "motion": "bends PO₄ groups"}, {"frequency_cm-1": 472, "symmetry": "Au", "relative_intensity": null, "raman_active": false, "kinetic_energy": "O 92%", "motion": "bends PO₄ groups"}, {"frequency_cm-1": 475, "symmetry": "Ag", "relative_intensity": null, "raman_active": true, "kinetic_energy": "O 99%", "motion": "bends PO₄ groups"}, {"frequency_cm-1": 512, "symmetry": "B1g", "relative_intensity": null, "raman_active": true, "kinetic_energy": "O 76%, P 24%", "motion": "bends PO₄ groups"}, {"frequency_cm-1": 532, "symmetry": "B3u (∥ a)", "relative_intensity": 3, "raman_active": false, "kinetic_energy": "O 68%, P 30%", "motion": "bends PO₄ groups"}, {"frequency_cm-1": 533, "symmetry": "B1u (∥ c)", "relative_intensity": 10, "raman_active": false, "kinetic_energy": "O 78%, P 16%", "motion": "bends PO₄ groups"}, {"frequency_cm-1": 540, "symmetry": "B2g", "relative_intensity": null, "raman_active": true, "kinetic_energy": "O 68%, P 30%", "motion": "bends PO₄ groups"}, {"frequency_cm-1": 548, "symmetry": "B3g", "relative_intensity": null, "raman_active": true, "kinetic_energy": "O 80%, P 20%", "motion": "bends PO₄ groups"}, {"frequency_cm-1": 549, "symmetry": "B1g", "relative_intensity": null, "raman_active": true, "kinetic_energy": "O 73%, P 26%", "motion": "bends PO₄ groups"}, {"frequency_cm-1": 560, "symmetry": "B3u (∥ a)", "relative_intensity": 0, "raman_active": false, "kinetic_energy": "O 83%", "motion": "bends PO₄ groups"}, {"frequency_cm-1": 573, "symmetry": "B3g", "relative_intensity": null, "raman_active": true, "kinetic_energy": "O 77%, P 21%", "motion": "bends PO₄ groups"}, {"frequency_cm-1": 574, "symmetry": "B1u (∥ c)", "relative_intensity": 0, "raman_active": false, "kinetic_energy": "O 67%, P 27%", "motion": "bends PO₄ groups"}, {"frequency_cm-1": 580, "symmetry": "B3g", "relative_intensity": null, "raman_active": true, "kinetic_energy": "O 82%, P 18%", "motion": "bends PO₄ groups"}, {"frequency_cm-1": 581, "symmetry": "B3u (∥ a)", "relative_intensity": 0, "raman_active": false, "kinetic_energy": "O 66%, P 25%", "motion": "bends PO₄ groups"}, {"frequency_cm-1": 587, "symmetry": "B2u (∥ b)", "relative_intensity": 12, "raman_active": false, "kinetic_energy": "O 81%, P 18%", "motion": "bends PO₄ groups"}, {"frequency_cm-1": 606, "symmetry": "B1u (∥ c)", "relative_intensity": 5, "raman_active": false, "kinetic_energy": "O 73%, P 25%", "motion": "bends PO₄ groups"}, {"frequency_cm-1": 608, "symmetry": "Ag", "relative_intensity": null, "raman_active": true, "kinetic_energy": "O 70%, P 28%", "motion": "bends PO₄ groups"}, {"frequency_cm-1": 616, "symmetry": "B2g", "relative_intensity": null, "raman_active": true, "kinetic_energy": "O 78%, P 22%", "motion": "bends PO₄ groups"}, {"frequency_cm-1": 621, "symmetry": "Ag", "relative_intensity": null, "raman_active": true, "kinetic_energy": "O 77%, P 23%", "motion": "bends PO₄ groups"}, {"frequency_cm-1": 637, "symmetry": "B2u (∥ b)", "relative_intensity": 5, "raman_active": false, "kinetic_energy": "O 71%, P 21%", "motion": "bends PO₄ groups"}, {"frequency_cm-1": 638, "symmetry": "Au", "relative_intensity": null, "raman_active": false, "kinetic_energy": "O 66%, P 27%", "motion": "bends PO₄ groups"}, {"frequency_cm-1": 818, "symmetry": "B1g", "relative_intensity": null, "raman_active": true, "kinetic_energy": "O 59%, P 41%", "motion": "stretches P–O antisymmetrically"}, {"frequency_cm-1": 841, "symmetry": "B3u (∥ a)", "relative_intensity": 100, "raman_active": false, "kinetic_energy": "O 58%, P 42%", "motion": "stretches P–O antisymmetrically"}, {"frequency_cm-1": 851, "symmetry": "B1u (∥ c)", "relative_intensity": 36, "raman_active": false, "kinetic_energy": "O 61%, P 39%", "motion": "stretches P–O antisymmetrically"}, {"frequency_cm-1": 909, "symmetry": "B2g", "relative_intensity": null, "raman_active": true, "kinetic_energy": "O 89%", "motion": "stretches P–O"}, {"frequency_cm-1": 925, "symmetry": "B2u (∥ b)", "relative_intensity": 9, "raman_active": false, "kinetic_energy": "O 90%", "motion": "stretches P–O"}, {"frequency_cm-1": 925, "symmetry": "B3g", "relative_intensity": null, "raman_active": true, "kinetic_energy": "O 61%, P 39%", "motion": "stretches P–O antisymmetrically"}, {"frequency_cm-1": 927, "symmetry": "Au", "relative_intensity": null, "raman_active": false, "kinetic_energy": "O 90%", "motion": "stretches P–O"}, {"frequency_cm-1": 931, "symmetry": "Ag", "relative_intensity": null, "raman_active": true, "kinetic_energy": "O 95%", "motion": "stretches P–O"}, {"frequency_cm-1": 956, "symmetry": "B1u (∥ c)", "relative_intensity": 2, "raman_active": false, "kinetic_energy": "O 97%", "motion": "stretches P–O symmetrically"}, {"frequency_cm-1": 960, "symmetry": "B3u (∥ a)", "relative_intensity": 26, "raman_active": false, "kinetic_energy": "O 58%, P 41%", "motion": "stretches P–O antisymmetrically"}, {"frequency_cm-1": 967, "symmetry": "Ag", "relative_intensity": null, "raman_active": true, "kinetic_energy": "O 99%", "motion": "stretches P–O symmetrically"}, {"frequency_cm-1": 991, "symmetry": "B2g", "relative_intensity": null, "raman_active": true, "kinetic_energy": "O 65%, P 35%", "motion": "stretches P–O antisymmetrically"}, {"frequency_cm-1": 1021, "symmetry": "Au", "relative_intensity": null, "raman_active": false, "kinetic_energy": "O 71%, P 29%", "motion": "stretches P–O antisymmetrically"}, {"frequency_cm-1": 1034, "symmetry": "B2u (∥ b)", "relative_intensity": 32, "raman_active": false, "kinetic_energy": "O 69%, P 31%", "motion": "stretches P–O antisymmetrically"}, {"frequency_cm-1": 1043, "symmetry": "Ag", "relative_intensity": null, "raman_active": true, "kinetic_energy": "O 61%, P 39%", "motion": "stretches P–O antisymmetrically"}, {"frequency_cm-1": 1053, "symmetry": "B1u (∥ c)", "relative_intensity": 26, "raman_active": false, "kinetic_energy": "O 59%, P 41%", "motion": "stretches P–O antisymmetrically"}, {"frequency_cm-1": 1063, "symmetry": "B2g", "relative_intensity": null, "raman_active": true, "kinetic_energy": "O 65%, P 35%", "motion": "stretches P–O antisymmetrically"}, {"frequency_cm-1": 1078, "symmetry": "Ag", "relative_intensity": null, "raman_active": true, "kinetic_energy": "O 61%, P 39%", "motion": "stretches P–O antisymmetrically"}, {"frequency_cm-1": 1089, "symmetry": "B2u (∥ b)", "relative_intensity": 17, "raman_active": false, "kinetic_energy": "O 55%, P 44%", "motion": "stretches P–O antisymmetrically"}, {"frequency_cm-1": 1093, "symmetry": "B1g", "relative_intensity": null, "raman_active": true, "kinetic_energy": "O 56%, P 44%", "motion": "stretches P–O antisymmetrically"}, {"frequency_cm-1": 1102, "symmetry": "B3g", "relative_intensity": null, "raman_active": true, "kinetic_energy": "O 55%, P 45%", "motion": "stretches P–O antisymmetrically"}, {"frequency_cm-1": 1103, "symmetry": "B3g", "relative_intensity": null, "raman_active": true, "kinetic_energy": "O 56%, P 44%", "motion": "stretches P–O antisymmetrically"}, {"frequency_cm-1": 1110, "symmetry": "B3u (∥ a)", "relative_intensity": 5, "raman_active": false, "kinetic_energy": "O 55%, P 45%", "motion": "stretches P–O antisymmetrically"}, {"frequency_cm-1": 1117, "symmetry": "B1u (∥ c)", "relative_intensity": 32, "raman_active": false, "kinetic_energy": "O 56%, P 44%", "motion": "stretches P–O antisymmetrically"}]}, "structure": {"cell": {"a": 10.303, "b": 13.914, "c": 6.633}, "sites": [["Sr", "4e", 0, 0.25, 0.3948], ["Mn", "4a", 0, 0, 0], ["Mn", "8g", 0.25, 0.6323, 0.25], ["P", "4e", 0, 0.25, 0.9087], ["P", "8g", 0.25, 0.0734, 0.25], ["O", "8h", 0, 0.1604, 0.0411], ["O", "8i", 0.1173, 0.25, 0.7614], ["O", "16j", 0.1387, -0.0006, 0.1983], ["O", "16j", 0.2053, 0.1338, 0.4279]], "relaxed_in": "r²SCAN+U (U = 1.7 eV on Mn)", "starting_structure": "a measured one from the Crystallography Open Database"}, "ground_state": {"method": "r²SCAN+U", "program": "dft", "energy_above_hull_meV_per_atom": 0, "magnetic_order": "antiferromagnetic"}, "notes_on_the_results": {"notes": ["HSE06 gave no electronic permittivity. One of its runs stopped before its end. So PBEsol stood in for HSE06, with a U of 3.9 eV on Mn. In our tests PBEsol+U's value was 8 to 34% above HSE06's in seven magnets, and 81% in one with a narrow gap, so it doesn't compare well with another crystal's in HSE06.", "The Born charges, as means over directions and each element's atoms, are 2.55 for Sr, 2.82 for Mn, 3.76 for P and −1.86 for O. A line's dipole needn't follow from the mean Born charges, since their principal values run from 2.09 to 4.59 for Mn, from 3.25 to 4.89 for P and from −3.90 to −0.85 for O."]}, "run_times": {"this_property": ["r²SCAN+U finite-difference Γ-point phonons with their ground state (76 atoms, 54 k-points, spin-polarised): 9.6 h on 16 vCPUs (AMD EPYC).", "r²SCAN+U single point with Berry-phase polarisation, 35 runs (76 atoms, 72 k-points, spin-polarised): 11 to 27 min each on 32 vCPUs (AMD EPYC), summing to 13 h.", "HSE06 single point, unfinished (76 atoms, 12 k-points, spin-polarised): 20 h on 16 vCPUs (AMD EPYC).", "PBEsol+U single point, 3 runs (76 atoms, spin-polarised): from 28 s (12 k-points) to 45 s (54 k-points) on 16 vCPUs (AMD EPYC), summing to 1.7 min.", "PBEsol+U search for the lowest filling of the orbitals (76 atoms, 4 k-points, spin-polarised, light settings): 62 s on 4 vCPUs (AMD EPYC).", "PBEsol+U single point with band energies, 2 runs (76 atoms, 54 k-points, spin-polarised): 63 s (bands at 16 k-points) and 2.1 min (bands at 58 k-points) on 16 vCPUs (AMD EPYC).", "PBEsol+U DFPT permittivity and Born charges with their ground state (76 atoms, 54 k-points, 96-point k-mesh for the field's response in a reduced basis, spin-polarised): 46 min on 32 vCPUs (Intel Xeon).", "Together these used 910 vCPU-hours."]}}